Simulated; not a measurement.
{"film": "amorphous In–Hf oxide (In:Hf = 5:1)", "defect": "one H in an oxygen vacancy", "series": "Single H atoms in oxygen vacancies in amorphous In–Hf oxide (In:Hf = 5:1), from site to site", "method": "Plane-wave PAW DFT in our DFT code, at the one k-point (¼, ¼, ¼) and at the film's own fixed lattice. r²SCAN found the structures, with the middle of a smooth cutoff at 330 eV in the searches and then at 540 eV. HSE06, DD-PBE0 and HISS are single points at those structures, at 510 eV. DD-PBE0 has 1/ε∞ = 0.243 of exact exchange, by the film's calculated ε∞, and HISS is a double range-separated hybrid. An even number of electrons was relaxed without spin, and then tested for a lower magnetic state in r²SCAN, but in the hybrids only at saddles with a narrow gap. \"HSE06, relaxed\" is no single point, but has each structure converged again in HSE06. At each charge DFT relaxed starting structures about the site, and for a full shell that stayed there a learned potential proposed more. The lowest form at the site was taken, which needn't be the lowest in the cell. Where hops were searched, it then settled, step by step, into any lower minimum that it reaches with its electrons kept, either over less than 0.2 eV or, if that minimum is no hop away, by a way no higher than its lowest hop. Values are for the settled form unless they say otherwise. Only forms with the H on metal were searched, and a hydroxyl beside trapped electrons may lie lower, as one did by 1.1 eV in r²SCAN in a cell of amorphous SnO₂. Further electrons count as the defect's if a metal within 4.2 Å of the H has a good share of them, so their trap may be a new bond beside it. Some starts at −1 moved metals, an O or the H by 1 to 3 Å to make room for one, and how fast such a form arises is unknown. The learned potential followed up only the first round of those starts, and only where that gave a new or lower form. A formation energy has the Fermi level at the conduction edge, counts O from ½O₂ and H from ½H₂ at rest, and has Kumagai and Oba's correction for a charge's images. A level (q/q′) is the Fermi level at which those charges tie. Levels are counted from the same method's conduction edge in the perfect cell, with its atoms at rest, so a negative one is in the gap and a positive one in the band. That edge is at Γ, from a 2×2×2 mesh. Electrons that spread over more than a quarter of the atoms are the band's, and give no value. Atoms' shares and charges, lengths and harmonic wavenumbers are r²SCAN's. A free energy adds the ideal gas and three modes for each atom that comes or goes, and no other change in the film's vibrations or edges. To see whether the glass itself had relaxed, each full shell's form was undone, with any missing O put back in the best of up to 25 holes. A form one hop away wasn't, and may include such a gain. It's the end of one of the lowest few hops, and others may end lower. A metal counts as bonded to O and to H within 2.65 and 2.45 Å for In and 2.75 and 2.45 Å for Hf. A bond to O is broken or made if it passes that by 0.15 Å on both sides. Coordinates are in Å from the O, the vacant site, the H or the middle of two H.", "film's_making": "The film is modelled by 6 cubic and periodic cells of 155 atoms, with no surface and no hydrogen of their own. They're fully oxidised (In at +3, Hf at +4), so no cation dopes them, and they have no carriers. A learned potential cooled each from a melt, at 30 K/ps from 1,900 to 700 K, at no pressure. Its cations began mixed at random, and cells so small can't show whether they would separate. 5 more of this film's cells were dropped for beginning to crystallise. r²SCAN relaxed the cells to zero pressure, though a cube keeps a shear stress, mostly of 1 to 2 GPa, and aged them: it put a vacancy (neutral, and +2) or a proton at each O, or a hydride beside each metal atom, relaxed, undid that and relaxed again, and kept forms that were over 0.04 eV lower with no O–O or metal–metal bond. A wider search can still find lower ones. A sputtered or ALD film isn't made so, and its structure may differ.", "known_errors": "A random sample of defects was repeated, across some tens of amorphous oxides of In or Sn with various other cations. At the same structures, 34 r²SCAN levels differed in VASP by 0.03 eV, and 70 formation energies by 0.05 (root mean squares; 2 and 4% of the gap). From each method's conduction edge, 136 levels lay on average 0.53 eV higher in r²SCAN than in the RPA with G₀W₀'s edge, and 0.38 higher in HSE06 (20 and 14% of G₀W₀'s gap). DD-PBE0's and HISS's differed from the RPA's by 2 and 4% of it (root mean squares), though their gaps are 19 and 23% wider. None of those was a one-electron level, or that of a hydroxyl's own search. The following tests are of the same methods in amorphous In–Ga–Zn oxides, and not in this film. At 34 sites r²SCAN's search was repeated with twice the effort and another seed. Of their 60 forms, 49 kept their energy within 0.05 eV. Seven came out lower, by up to 0.4 eV (about 30% of r²SCAN's gap), and four higher, by up to 0.75. Forms in five compositions were relaxed again in cells eight times as large, in r²SCAN at the lower cutoff and with no new search. Some bare vacancies then gave their electrons to the band, and fell by 0.4 to 1.5 eV (30% of r²SCAN's gap or more), so the small cell can hold forms that a film wouldn't. They were all three neutral ones whose filled level lay within 0.3 eV of the conduction edge, three of 13 from there to 0.7, and seven of nine at +1 within 0.6, but none of 13 deeper forms. With electrons kept at the defect, 39 levels moved by 0.05 eV (root mean square; 4% of that gap), and 81 formation energies by 0.06, but 20 others, in which more than five atoms move over 0.5 Å, by 0.18 (15%). Those tests were made before starts that rearrange the film were added at −1. With about twice the starts, that form's energy then stayed within 0.05 eV at 11 of 16 sites, fell at two, by up to 0.7 eV (about half of r²SCAN's gap), and rose at three, by up to 0.5. In cells eight times as large, 20 forms with two electrons trapped beside one H were relaxed again too. Five of the nine whose filled level lay over r²SCAN's conduction edge or within 0.3 eV of it gave them to the band, but none of 11 deeper ones. With their electrons kept, their levels moved by 0.05 eV (root mean square; 3% of r²SCAN's gap).", "lab_check": "Nothing that this method gives for defects in this film has been checked against measurements. Against six measured amorphous oxides with Sn or Mg, HSE06's gaps were on average 31% too narrow, and HISS's and DD-PBE0's 12 and 15% off (root mean squares). What follows is of the same method in oxides of In, Ga and Zn alone. We found no measured thermodynamic level or formation energy of this defect in an amorphous film, so those and their trends with composition are unchecked. In crystalline ZnO, r²SCAN makes H on an O site a shallow donor, as is observed. Five of hydrogen's harmonic wavenumbers in crystalline ZnO and In₂O₃ were 5.3% from measured ones in r²SCAN (root mean square, with the stretches' anharmonicity taken out), which just misses our bar of 5%. This defect's two were 8% low and 5% high. HSE06's gap of amorphous InGaZnO₄ is 21% under measured ones, and DD-PBE0's and HISS's are 8 to 9% over.", "cell": {"atoms": "In50 Hf10 O95", "side_Å": 12.74, "film's_density_g/cm³": 7.47}, "site": "cell 4, site 87 (In3), an O that was chosen at random, apart from its cell's others", "that_O_in_the_perfect_film": {"its_metals_(and_how_many_O_each_has)": "In at 2.00 Å (4 O), In at 2.10 Å (6 O), In at 2.23 Å (5 O)", "Bader_charge_e": -1.27, "electron's_potential_energy_over_the_mean_at_O_eV": 0.0, "atoms_within_3.5_Å_xyz": "O 0.00 0.00 0.00; In -0.69 1.43 -1.22; In -1.37 -1.57 -0.26; In 2.02 0.14 0.93; O -0.45 -2.42 1.61; O 2.23 -1.85 0.66; O 1.30 1.21 2.46; O 0.08 -2.90 -1.11; O -2.37 2.08 -0.20; O 2.71 1.63 -0.35; O -2.76 -0.82 1.43; O -2.13 -1.31 -2.24; O 0.23 3.24 -0.96"}, "cell's_gap_eV": {"r²SCAN": 1.6, "HSE06": 2.51, "DD-PBE0": 3.15, "HISS": 3.37, "HSE06, relaxed": 2.57}, "calculated_static_permittivity_in_the_correction": 18.2, "charges": [{"charge": "+1", "starting_structures": "27", "hydrogen_is": "H on metal", "hydrogen": [{"nearest_O_Å": 2.398, "its_metals": "In at 1.70 Å (3 O)", "Bader_charge_e": -0.29}], "from_the_chosen_site_Å": 1.76, "film's_change": {"furthest_move": "O by 1.66 Å", "move_over_0.5_Å": "1 O and 2 In", "bonds_broken": "1 In–O", "bonds_made": "1 In–O"}, "atoms_within_3.5_Å_xyz": "H 0.00 0.00 0.00; In -1.22 1.19 0.03; O 1.85 -1.35 -0.72; O 1.75 1.75 1.27; O -0.90 -2.64 0.40; O 1.27 -1.70 2.12; In 1.44 0.25 2.62; In 2.42 0.28 -1.82; O -2.63 0.61 1.43; O 0.67 0.60 -2.99; Hf 0.53 -2.92 -1.03; O -0.41 -1.95 -2.47; In -2.56 -1.49 1.19; O -0.80 3.12 0.67; O -2.42 1.50 -1.65", "H's_wavenumbers_cm⁻¹": [1863, 499, 407], "formation_energy_eV": {"r²SCAN": 2.63, "HSE06": 2.5, "DD-PBE0": 2.8, "HISS": 3.01, "HSE06, relaxed": 2.53}, "of_which_the_images'_correction_in_r²SCAN_eV": 0.06, "to_add_for_a_free_energy_eV": {"for its O, against 0.2 bar of O₂": {"100 °C": -0.38}, "for its H, against 0.05 bar of H₂": {"100 °C": 0.28}, "note": "Those two gases can't be in equilibrium together. In H₂, water sets a far lower potential for O, which wasn't calculated."}}, {"charge": "0", "starting_structures": "10, of which 5 gave electrons to the conduction band", "hydrogen_is": "H on metal", "hydrogen": [{"nearest_O_Å": 2.766, "its_metals": "In at 1.91 Å (5 O), In at 2.11 Å (3 O)", "Bader_charge_e": -0.45}], "trapped_electrons": {"of_the_highest_filled_level": "In with 3 O has 22% (and gains 0.44 e), In with 5 O has 14% (and gains 0.25 e)", "closest_of_those_metals": "In–In at 3.00 Å, against 3.22 in the perfect film"}, "from_the_chosen_site_Å": 1.54, "film's_change": {"furthest_move": "O by 0.97 Å", "move_over_0.5_Å": "1 O and 2 In", "bonds_made": "1 In–O"}, "trapped_electrons'_Kohn–Sham_level_eV": {"r²SCAN": -0.81, "HSE06": -1.38, "DD-PBE0": -2.01, "HISS": -2.01, "HSE06, relaxed": -1.28}, "formation_energy_eV": {"r²SCAN": 3.55, "HSE06": 3.48, "DD-PBE0": 3.48, "HISS": 3.87, "HSE06, relaxed": 3.48}}, {"charge": "−1", "starting_structures": "60, of which 21 gave electrons to the conduction band, 2 trapped their charge elsewhere in the film and 1 went to another place or bonding", "hydrogen_is": "H on metal", "hydrogen": [{"nearest_O_Å": 2.753, "its_metals": "In at 1.82 Å (4 O), In at 2.20 Å (4 O)", "Bader_charge_e": -0.46}], "trapped_electrons": {"of_the_highest_filled_level": "In with 3 O has 22% (and gains 0.65 e), In with 5 O has 16% (and gains 0.45 e)", "closest_of_those_metals": "In–In at 2.71 Å, against 3.22 in the perfect film"}, "from_the_chosen_site_Å": 1.79, "film's_change": {"furthest_move": "O by 1.31 Å", "move_over_0.5_Å": "2 O and 2 In", "bonds_broken": "3 In–O", "bonds_made": "2 In–O"}, "atoms_within_3.5_Å_xyz": "H 0.00 0.00 0.00; In -0.26 1.68 0.66; In 2.01 -0.90 0.07; In -0.95 0.05 -2.44; O 2.17 0.39 1.64; O 2.52 0.58 -1.29; O -0.80 -1.24 2.60; O -2.24 1.56 1.39; O 0.03 1.90 -2.47; O 1.37 2.89 0.09; O -2.58 1.14 -1.57; O 1.75 -2.71 -0.78; O -0.71 -3.25 0.09; O 0.23 1.94 2.78; In 0.93 -0.01 3.27; In -3.45 0.28 0.29", "H's_wavenumbers_cm⁻¹": [1397, 778, 606], "trapped_electrons'_Kohn–Sham_level_eV": {"r²SCAN": -0.92, "HSE06": -1.54, "DD-PBE0": -2.17, "HISS": -2.13, "HSE06, relaxed": -1.56}, "formation_energy_eV": {"r²SCAN": 3.03, "HSE06": 2.72, "DD-PBE0": 2.41, "HISS": 2.74, "HSE06, relaxed": 2.69}, "of_which_the_images'_correction_in_r²SCAN_eV": 0.05, "to_add_for_a_free_energy_eV": {"for its O, against 0.2 bar of O₂": {"100 °C": -0.38}, "for its H, against 0.05 bar of H₂": {"100 °C": 0.29}, "note": "Those two gases can't be in equilibrium together. In H₂, water sets a far lower potential for O, which wasn't calculated."}}], "level_(+1/−1)_from_the_conduction_edge_eV": {"r²SCAN": 0.2, "HSE06": 0.11, "DD-PBE0": -0.19, "HISS": -0.14, "HSE06, relaxed": 0.08}, "stable_charge_at_the_conduction_edge,_before_any_hop": {"r²SCAN": "+1", "HSE06": "+1", "DD-PBE0": "−1", "HISS": "−1", "HSE06, relaxed": "+1"}, "those_methods_agree_on_it": false, "formation_energy_of_this_site's_vacancy_with_no_H,_before_any_settling_elsewhere,_by_charge_eV": {"+2": {"r²SCAN": 3.63, "HSE06": 3.64, "DD-PBE0": 4.24, "HISS": 4.62, "HSE06, relaxed": 3.67}, "0": {"r²SCAN": 2.39, "HSE06": 2.11, "DD-PBE0": 2.12, "HISS": 2.41, "HSE06, relaxed": 2.11}}, "energy_of_filling_it_from_H₂,_for_each_H,_with_electrons_at_the_conduction_edge_eV": {"from charge 0 to +1": {"r²SCAN": 0.24, "HSE06": 0.39, "DD-PBE0": 0.68, "HISS": 0.6, "HSE06, relaxed": 0.41}, "from charge +2 to +1": {"r²SCAN": -1.0, "HSE06": -1.14, "DD-PBE0": -1.44, "HISS": -1.61, "HSE06, relaxed": -1.14}}, "note_on_the_runs": "A run of rough relaxations has up to four, with the time of all and the steps of the longest.", "run_times": ["rough r²SCAN relaxations of a search, in our DFT code, 44 runs (155 atoms): 69 to 2,428 s each on 4 vCPUs (AMD EPYC, Intel Xeon).", "relaxations with a learned potential, and not DFT, 2 runs (155 atoms): 6 s each on one shared H100.", "r²SCAN relaxation and single point, in our DFT code, 4 runs (155 atoms): 321 to 707 s each on 8 vCPUs (AMD EPYC, Intel Xeon).", "single points in HSE06, DD-PBE0, HISS, with the search for lower states, in our DFT code, 4 runs (155 atoms): 45 to 195 s each on one H100.", "HSE06 relaxation and single point, in our DFT code, 4 runs (155 atoms): 23 to 62 s each on one H100.", "r²SCAN force constants by finite differences, in our DFT code, 3 runs (155 atoms): 209 to 355 s each on 8 vCPUs (AMD EPYC, Intel Xeon).", "the molecule O₂ in each method, in our DFT code (2 atoms): 53 s on one H200.", "the molecule H₂ in each method, in our DFT code (2 atoms): 69 s on one H200.", "single points in r²SCAN, HSE06, DD-PBE0, HISS, with the search for lower states, in our DFT code (155 atoms): 185 s on one H100.", "single points in HSE06, with the search for lower states, in our DFT code (155 atoms): 44 s on one H100."]}